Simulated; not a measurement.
{"formula": "LiYSe2", "space_group": "R-3m", "property": "spin–orbit splittings at the band edges", "method": {"name": "r²SCAN with spin–orbit coupling", "program": "dft", "known_error": "In our tests on 11 semiconductors with no atom heavier than tellurium, r²SCAN's split-off energies were typically 5% under the measured ones (in Carrier and Wei, arXiv:cond-mat/0403409), while its gaps are usually too narrow, and its spin splittings have had only one test against measurement (Sakano et al., arXiv:1205.3005)."}, "notes": ["The bands, and so the gap, were made self-consistent with spin–orbit coupling, with no atom moved.", "The crystal has an inversion, which with time reversal keeps every level twofold, so no band's spins are split.", "Coordinates of k are in the reciprocal axes of the conventional cell.", "The remaining notes are on the crystal's structure and ground state.", "The gap in r²SCAN is typically 20 to 30% too narrow, by our tests."], "caution": "The crystal's structure or ground state is in some doubt; see the notes after the results.", "structure": {"cell": {"a": 4.063, "c": 19.479}, "sites": [["Li", "3a", 0, 0, 0], ["Y", "3b", 0, 0, 0.5], ["Se", "6c", 0, 0, 0.2506]], "relaxed_in": "r²SCAN", "starting_structure": "a calculated one from the Materials Project"}, "values": {"r²SCAN_gap_without_the_coupling_eV": 1.99, "r²SCAN_gap_with_the_coupling_eV": 1.89, "valence_top_at": "Γ", "conduction_bottom_at": "zone-boundary point k = (0, 0.5, 1)", "valence_split_off_energy_eV": 0.42, "valence_spin_splitting_meV": 0, "valence_spin_splitting_coefficient_α_eV_Å": 0, "conduction_spin_splitting_meV": 0, "conduction_spin_splitting_coefficient_α_eV_Å": 0}, "ground_state": {"method": "r²SCAN", "program": "dft", "energy_above_hull_meV_per_atom": 0, "magnetic_order": "none"}, "notes_on_the_results": {"notes": ["Without the coupling, the valence edge at Γ has three levels within 118 meV. With it, the second pair of levels there lies 84 meV lower than the first, and the third 473 meV lower. That fits one threefold level which the crystal field has split, with a split-off energy of 421 meV, though the levels' orbitals weren't examined.", "Without the coupling, the conduction edge isn't a threefold level that lies clear of the other bands, so it gets no split-off energy.", "The remaining notes are on the crystal's structure and ground state.", "Learned potentials relaxed some other structures of this formula and put them higher, and DFT didn't calculate them, so one may still be lower."]}, "run_times": {"this_property": ["r²SCAN+SOC single point with band energies (4 atoms, 108 k-points, with a search for the band edges over many further k-points): 4 s on 16 vCPUs (AMD EPYC)."]}}